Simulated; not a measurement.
{"formula": "PdPtCu", "space_group": "I4mm", "property": "Bader charges", "method": {"name": "r²SCAN, with Bader's analysis of the density", "program": "our DFT code", "known_error": "In our tests on over 100 crystals, our DFT code's and VASP's mean charges of an element differed by 0.01 e in the median, and by about 0.3 e at most, in perchlorates, where our DFT code's match a calculation with all the electrons."}, "notes": ["A Bader charge is not an oxidation state: in a salt it's usually smaller, and in an alloy it also counts how the atoms share the space.", "Our own script averages the atoms' charges, and gives any maximum of the density on a bond between two like atoms of a non-metal or metalloid to those atoms.", "Electrons between the atoms, as in an electride, count as an atom's unless the density has a maximum there.", "The values leave out spin–orbit coupling."], "structure": {"cell": {"a": 2.74, "c": 11.138}, "sites": [["Pd", "2a", 0, 0, 0], ["Pt", "2a", 0, 0, 0.3184], ["Cu", "2a", 0, 0, 0.6592]], "relaxed_in": "r²SCAN", "starting_structure": "a calculated one from the Alexandria database"}, "values": {"mean_charges_e": {"Pd": -0.06, "Pt": -0.28, "Cu": 0.34}, "mean_basin_volumes_Å3": {"Pd": 14.8, "Pt": 16.6, "Cu": 10.5}}, "ground_state": {"method": "r²SCAN", "program": "our DFT code", "energy_above_hull_meV_per_atom": 23, "magnetic_order": "none"}, "run_times": {"this_property": ["Our DFT code, r²SCAN single point with Bader charges (3 atoms, 5,400 k-points): 23 s on 4 vCPUs (AMD EPYC)."]}}